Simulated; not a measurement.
{"formula": "Sc2TiRh5B2", "space_group": "P4/mbm", "property": "surface energy and work function", "of": {"face": "(3 1 1)", "termination": "half a plane of Rh, with ScRhB at 0.60 Å beneath it as cut"}, "method": {"name": "r²SCAN on a slab", "program": "dft", "known_error": "In our r²SCAN tests, work functions were 0.2 eV too low on average and up to 0.7 (37 faces of 16 crystals), and five elements' mean surface energies within 21% of measurement; compounds' are untested."}, "notes": ["The surface stress is rough: in our test on one face of a metal, it went from 0.8 to 1.9 N/m with the mesh and the thickness.", "The cut leaves half of one plane on each side, and a face that ends in a whole plane can have very different values.", "The slab is bare and stoichiometric. A learned potential (PET-OMat) chose its cut and starting positions, from which r²SCAN relaxed it. A reconstruction may have been missed, and no other thickness was tried."], "structure": {"cell": {"a": 9.279, "c": 3.109}, "sites": [["Sc", "4g", 0.1743, 0.6743, 0], ["Ti", "2a", 0, 0, 0], ["Rh", "2c", 0, 0.5, 0.5], ["Rh", "8j", 0.0712, 0.2175, 0.5], ["B", "4g", 0.3773, 0.8773, 0]], "relaxed_in": "r²SCAN", "starting_structure": "a calculated one from the Materials Cloud three-dimensional crystals database, as copied in the data set Massive Atomic Diversity", "slab": {"atoms": 100, "thickness_A": 10.7, "surface_cell": {"a": 9.79, "b": 13.16, "gamma": 103.0}}}, "values": {"surface_energy_J_per_m2": 2.22, "work_function_eV": 4.18, "tensile_surface_stress_averaged_over_directions_N_per_m": 2.1, "outer_atoms_move_out_from_slab_middle_A": {"Rh": -0.36}}, "ground_state": {"method": "r²SCAN", "program": "dft", "energy_above_hull_meV_per_atom": 0, "magnetic_order": "none"}, "notes_on_the_results": {"notes": ["The cut breaks 19.1 Sc–Rh (2.77 to 2.93 Å), 17.5 Rh–Rh (2.70 to 3.11 Å), 9.6 Rh–B (2.20 to 2.24 Å), 6.4 Ti–Rh (2.63 Å), 4.8 Sc–B (2.66 to 2.80 Å), 4.8 Sc–Ti (3.43 Å), 3.2 Sc–Sc (3.11 Å) and 1.6 Ti–Ti (3.11 Å) bonds per nm², for the two new faces together.", "Another cut of this face gives 2.22 J/m², as the mean of its two sides.", "Another cut of this face gives 2.21 J/m²."]}, "run_times": {"this_property": ["The learned potential PET-OMat, first guess at the structure, which DFT may not use (20 atoms): 13 s on 4 vCPUs (AMD EPYC).", "The learned potential PET-OMat, screening and relaxations of candidate slabs, 3 runs (at most 112 atoms): from 97 s (1 face) to 3.6 min (10 faces) on 16 vCPUs (AMD EPYC), summing to 7.4 min.", "r²SCAN relaxation in a fixed cell, 6 runs (cell with vacuum): from 55 s (40 atoms, 36 k-points, 6 steps) to 7.7 min (100 atoms, 12 k-points, 6 steps) on 16 vCPUs, summing to 18 min.", "r²SCAN single point, 9 runs: from 22 s (20 atoms, 900 k-points) to 6.0 min (100 atoms, 30 k-points, cell with vacuum) on 16 vCPUs (AMD EPYC), summing to 19 min.", "Together these used 12 vCPU-hours.", "These runs were for 6 cuts of its faces together."]}}